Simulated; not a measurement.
{"formula": "CoPt14Cu", "space_group": "Amm2", "property": "magnetic ground state among collinear orders", "method": {"name": "r²SCAN", "program": "dft", "known_error": "On metals of V to Ni other than oxides and halides in our tests, it told rightly whether a magnet has a net moment or is an antiferromagnet in 82 of 96, made strong magnets' net moments 14% too large on average, and gave moments to 13 of 22 that have no magnetic order. Its competing phases and elements may have used any of our builds. Put on one zero, their energies agreed within 0.13 meV per atom in nine of ten, but about one magnetic run in fifty ended in another state."}, "notes": ["The moments are spins alone, and a site's is that within a sphere whose radius is about 0.4 of its atom's shortest bond.", "A label such as Pt2 counts that element's sites, in the structure's order.", "The values with spin–orbit coupling rest on a further run, with no atom moved and the spins started along c. All the others leave it out.", "r²SCAN puts the magnetic metals Cr, Fe and Co too low in energy beside many of their compounds, so one that has been made can seem unstable, most of all where that element is among its competing phases.", "Plain r²SCAN's moments in the antiferromagnetic metals that we tested were about right where the measured ones are large, but 1 to 2 μB too high where those are about 2 μB or less. Plain r²SCAN also gives moments, small or large, to many metals that have no magnetic order."], "caution": "Some of these results are doubtful; see the notes after them.", "structure": {"cell": {"a": 9.158, "b": 5.49, "c": 9.515}, "sites": [["Co", "2a", 0, 0, 0], ["Pt", "2b", 0.5, 0, 0.1706], ["Pt", "2b", 0.5, 0, 0.6717], ["Pt", "4c", 0.2442, 0, 0.8344], ["Pt", "4c", 0.2445, 0, 0.3347], ["Pt", "4d", 0, 0.2502, 0.2484], ["Pt", "4e", 0.5, 0.2496, 0.4215], ["Pt", "8f", 0.2395, 0.2498, 0.0821], ["Cu", "2a", 0, 0, 0.497]], "relaxed_in": "r²SCAN", "starting_structure": "a calculated one from the Alexandria database"}, "values": {"magnetic_order": "antiferromagnetic", "kind_of_order_is_decided_in_this_method": true, "net_moment_μB_per_formula_unit": 0.0, "site_moments_μB": {"Co": [2.36, -2.36], "Pt2": [0.05, -0.05], "Pt3": [0.05, -0.05], "Pt7": [0.07, -0.07]}, "with_spin_orbit": {"sizes_of_spin_moments_μB": {"Co": 2.33}}, "without_it_on_the_same_k_points": {"sizes_of_spin_moments_μB": {"Co": 2.35}}, "list_of_orders": [{"order": "the ground state's order (spins opposed in 2/3 of the Co–Co pairs at 5.50 Å and none at 9.13 Å)", "energy_meV_per_magnetic_atom": -41}, {"order": "spins opposed in 2/3 of the Co–Co pairs at 5.50 Å and all at 9.13 Å", "energy_meV_per_magnetic_atom": -12.6}, {"order": "parallel spins", "energy_meV_per_magnetic_atom": 0}, {"order": "spins opposed in none of the Co–Co pairs at 5.50 Å and all at 9.13 Å", "energy_meV_per_magnetic_atom": 19.7}]}, "ground_state": {"method": "r²SCAN", "program": "dft", "energy_above_hull_meV_per_atom": 54}, "notes_on_the_results": {"notes": ["By their coarse meshes of k-points, the list's energies can be several meV off.", "Spins are opposed in 2/3 of the Co–Co pairs at 5.49 Å. The spins form alternating (001) layers, 4.8 Å apart.", "This is the lowest state found from seven collinear starts. The list's distances and energies, per Co, are from rougher runs with fewer k-points, on the structure relaxed from parallel spins. With the two compared states relaxed and with the full k-points, this state lies 40 meV per Co below parallel spins. The list leaves out further states, from +5.5 up."]}}